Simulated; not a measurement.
{"material": "amorphous SiO₂/largely crystalline HfO₂ with an oxide layer of 75% Dy and 25% Ce", "family": "dipole layers between amorphous silica and largely crystalline hafnia", "design": {"dopant": "Ce", "codopant": "Dy", "share": 75}, "added_cations_1e14_per_cm2": {"Ce": 1.81, "Dy": 5.44}, "method": "Learned potentials made this structure. NEP89 quenched the two films, and PET-MAD relaxed them, and then, with every mass set to 25 u, melted the middle of the stack at 5000 K, held it at 3200 K for 4.5 ps, cooled it to 1400 K in 9 ps and then to 100 K, and relaxed it. r²SCAN in our DFT code at 500 eV (PAW, Γ point, dipole correction) then relaxed it for up to 12 steps, towards 0.12 eV/Å. Atoms tagged 0 stayed where the potentials put them, and those tagged 2 moved as one body. The undoped stacks' and crystalline oxides' values were calculated beforehand in our DFT code, with the same PAW files. A threshold shift is the vacuum step of a blank, which is the same stack with a layer of HfO₂, less this stack's. The learned potential is poor for open 4f shells, so it melted Y in place of Dy, and only the DFT relaxation tells the two apart. There Dy is trivalent, with its 4f electrons held in the core, so their levels are left out of the gap.", "check_against_measurements": "This method missed its check: for six elements, differences between mean shifts were 0.32 V off, where 0.25 was allowed and predicting no change gives 0.44. That supports a large change's direction, and not its size. The other quantities are unchecked. No measured shift was compared for Ce. Measured with Dy alone, in other stacks: about −0.25 V from a 1 nm cap, of which an unknown share reached the interface (Van Elshocht et al., Journal of Vacuum Science and Technology B 27, 209, 2009).", "limits": "There is no silicon channel, gate metal or fixed charge, and the layer was put at the interface by hand. The potentials have no explicit long-range electrostatics. PET-MAD's energies favour large dipoles more than r²SCAN's do, so it probably exaggerates differences between layers. The slab's free faces can set its gap. The melt's height is fixed by an assumed volume for each oxide, which the added thickness mostly repeats.", "note": "This is one small glass. Its step scatters from glass to glass by 0.6 to 1.2 V, depending on the layer, so only the mean of many is a prediction. A state's shares are as our DFT code divides it among the atoms, and another division would give other shares.", "caution": "Some of these results are doubtful; see the notes after them.", "zero_of_the_shifts": "The blank only adds HfO₂ to HfO₂, which should shift nothing, yet its vacuum step lies 0.26 ± 0.05 V from that of the stack with no layer, for an unknown cause. So the zero of these shifts is unsure by about that much, and those from the blank were mostly more negative than the measured ones.", "threshold_shift_of_all_cells_V": {"mean": -0.515, "standard_error": 0.065, "cells": 123, "mean_from_the_stack_with_no_layer": -0.246}, "r2SCAN": {"vacuum_step_hafnia_less_silica_eV": -1.163, "slab_gap_eV": 1.747, "highest_filled_state_shares": {"Si": 0.03, "O": 0.95, "Hf": 0.0, "Dy": 0.01, "Ce": 0.01}, "lowest_empty_state_shares": {"Si": 0.0, "O": 0.04, "Hf": 0.0, "Dy": 0.0, "Ce": 0.96}, "threshold_shift_V": -0.104, "largest_force_left_eV_per_angstrom": 0.105, "dopants": {"Ce": {"effective_coordination_number": 5.79, "oxygen_bond_angstrom": 2.284, "share_of_its_oxygens_on_Si": 0.85, "share_of_its_oxygens_on_Hf": 0.31}, "Dy": {"effective_coordination_number": 5.98, "oxygen_bond_angstrom": 2.27, "share_of_its_oxygens_on_Si": 0.53, "share_of_its_oxygens_on_Hf": 0.57}}, "Si_O_Si_bridges": 37, "oxygens_on_one_Si": 22, "O_O_bonds": 0}, "structure_from_the_learned_potentials": {"cell_angstrom": [10.5, 10.5, 29.0], "elements": "Si O Si O O O O O O Si O O Si O O O Si O O O Si O O O Si O O O O O Si O Si Si Si Si Si Si O O O O O Si Si O O O Si O O Si O Si Si O O Si O Si O O O O Si O O O O O Si O O O O Hf O O O O Hf O O Hf O Hf Hf O O O O O Hf O Hf O Hf O Hf Hf Hf O Hf O Hf O Hf O Hf O O Hf O O Hf O Hf O O O O O O Hf Hf Hf Hf O O O O Hf O O O O O O O O O Hf O O O Dy O O Dy Ce O O Dy O O Dy O O Ce Dy O O O O Dy", "tags": "110101100111101110000000111110101111000111001001001010011001101110010001122221121222121211112112111212122211222112112211121112211222222211112212111111111111111111111", "positions_angstrom": [[1.413, 6.373, 15.336], [7.339, 0.27, 12.384], [9.562, 9.841, 6.708], [0.328, 5.946, 10.516], [8.583, 8.67, 6.1], [8.809, 2.285, 13.29], [0.942, 1.798, 12.336], [3.155, 3.699, 8.263], [9.185, 4.072, 6.003], [4.641, 4.049, 10.906], [2.973, 10.422, 10.338], [0.156, 10.098, 11.397], [7.878, 7.388, 9.745], [2.905, 9.26, 7.996], [5.428, 9.705, 10.998], [5.482, 3.529, 9.627], [2.795, 9.028, 9.566], [1.441, 1.63, 7.699], [7.373, 2.01, 6.182], [2.531, 6.176, 7.713], [7.741, 3.559, 6.634], [5.068, 5.57, 7.993], [2.299, 7.861, 5.772], [6.284, 1.317, 8.454], [0.898, 0.21, 12.718], [1.487, 2.914, 10.019], [9.127, 8.258, 10.316], [3.921, 2.796, 11.6], [7.794, 10.044, 14.839], [8.574, 0.166, 7.725], [6.914, 9.68, 13.53], [7.752, 3.458, 8.29], [5.054, 8.155, 10.887], [6.774, 2.631, 9.333], [6.491, 3.325, 14.775], [7.527, 1.868, 12.416], [7.122, 0.737, 7.198], [2.515, 6.272, 6.095], [0.587, 4.054, 7.718], [5.589, 4.893, 11.877], [6.28, 2.445, 13.385], [3.576, 5.216, 10.222], [2.121, 0.061, 5.794], [1.067, 1.28, 6.13], [9.438, 5.25, 10.81], [4.037, 5.784, 5.618], [10.129, 0.573, 5.795], [1.475, 8.24, 10.175], [3.575, 5.255, 8.547], [0.416, 9.106, 7.22], [8.691, 5.582, 12.269], [7.108, 8.424, 6.799], [9.726, 3.626, 11.01], [5.492, 5.781, 6.432], [1.964, 9.177, 6.67], [6.514, 7.326, 10.74], [7.484, 8.186, 13.12], [1.657, 3.068, 8.435], [7.347, 8.009, 8.358], [0.76, 3.13, 11.432], [8.333, 5.822, 9.719], [6.373, 9.893, 6.639], [4.044, 7.949, 9.643], [1.184, 4.301, 12.491], [0.067, 8.515, 11.064], [0.985, 2.749, 5.421], [1.237, 5.369, 5.547], [7.358, 2.296, 10.832], [6.233, 7.219, 6.166], [6.572, 4.59, 6.106], [0.334, 4.105, 6.118], [5.302, 9.828, 13.738], [4.622, 7.715, 16.178], [2.563, 8.497, 21.759], [0.8, 3.563, 23.574], [4.312, 7.383, 22.046], [6.058, 5.977, 21.56], [0.753, 1.989, 19.953], [5.92, 2.073, 17.896], [7.816, 0.756, 23.511], [5.844, 0.788, 19.454], [4.308, 3.567, 23.572], [0.807, 0.754, 23.517], [4.306, 2.132, 22.047], [9.764, 6.924, 17.879], [0.812, 7.38, 22.052], [9.63, 5.673, 19.39], [7.804, 3.566, 23.57], [7.85, 7.0, 19.895], [0.745, 7.165, 19.956], [1.219, 10.381, 18.507], [4.0, 10.356, 19.05], [9.555, 4.716, 23.147], [7.797, 4.445, 19.593], [6.752, 6.196, 12.761], [2.551, 0.72, 21.562], [9.755, 0.704, 19.38], [2.408, 6.485, 14.064], [7.845, 3.094, 17.991], [2.554, 4.715, 23.147], [2.543, 1.2, 19.326], [6.056, 3.248, 21.752], [0.635, 8.451, 17.969], [4.305, 6.007, 23.513], [0.802, 2.13, 22.045], [4.319, 8.815, 23.574], [6.186, 5.722, 19.439], [6.197, 7.031, 17.965], [6.057, 4.717, 23.141], [7.812, 8.816, 23.572], [6.063, 8.5, 21.751], [6.136, 6.29, 16.004], [2.616, 2.545, 17.683], [9.555, 5.976, 21.566], [2.537, 6.067, 19.463], [9.308, 1.612, 17.647], [9.565, 9.968, 23.143], [9.566, 8.498, 21.759], [10.384, 6.059, 14.828], [6.452, 9.715, 18.504], [7.821, 1.698, 19.766], [0.817, 8.813, 23.579], [7.556, 2.652, 15.829], [4.538, 3.408, 17.448], [0.862, 3.692, 17.197], [7.808, 2.132, 22.041], [6.065, 9.965, 23.142], [1.061, 4.73, 19.086], [4.408, 7.088, 19.98], [6.06, 0.723, 21.56], [7.803, 6.008, 23.519], [7.812, 7.383, 22.046], [4.309, 0.756, 23.516], [2.553, 3.244, 21.762], [9.561, 0.723, 21.556], [2.549, 5.972, 21.564], [1.856, 5.192, 16.385], [9.486, 4.271, 17.741], [2.481, 7.586, 18.185], [9.695, 9.322, 16.528], [0.806, 6.005, 23.524], [2.564, 9.966, 23.148], [4.154, 4.859, 18.773], [9.554, 3.25, 21.754], [2.446, 10.221, 13.057], [3.838, 8.208, 14.24], [0.129, 2.965, 15.494], [4.164, 7.571, 12.108], [2.005, 6.311, 11.844], [9.525, 8.274, 14.677], [0.015, 10.369, 14.037], [7.2, 4.788, 14.408], [9.773, 4.206, 13.842], [5.448, 6.624, 14.152], [1.252, 7.894, 15.928], [9.263, 1.114, 15.435], [0.309, 7.775, 12.488], [9.505, 9.315, 19.148], [4.166, 0.644, 11.949], [4.515, 8.449, 18.204], [6.361, 4.614, 17.462], [7.782, 7.301, 15.838], [4.289, 2.167, 19.96], [5.03, 3.608, 15.49], [8.004, 8.332, 17.899]]}, "structure_after_r2SCAN": {"cell_angstrom": [10.5, 10.5, 29.0], "elements": "Si O Si O O O O O O Si O O Si O O O Si O O O Si O O O Si O O O O O Si O Si Si Si Si Si Si O O O O O Si Si O O O Si O O Si O Si Si O O Si O Si O O O O Si O O O O O Si O O O O Hf O O O O Hf O O Hf O Hf Hf O O O O O Hf O Hf O Hf O Hf Hf Hf O Hf O Hf O Hf O Hf O O Hf O O Hf O Hf O O O O O O Hf Hf Hf Hf O O O O Hf O O O O O O O O O Hf O O O Dy O O Dy Ce O O Dy O O Dy O O Ce Dy O O O O Dy", "tags": "110101100111101110000000111110101111000111001001001010011001101110010001122221121222121211112112111212122211222112112211121112211222222211112212111111111111111111111", "positions_angstrom": [[1.522, 6.512, 15.294], [7.456, 0.36, 12.396], [9.562, 9.841, 6.708], [0.388, 6.003, 10.491], [8.583, 8.67, 6.1], [8.935, 2.387, 13.244], [1.027, 1.857, 12.301], [3.155, 3.699, 8.263], [9.185, 4.072, 6.003], [4.703, 4.123, 10.909], [3.071, 10.466, 10.333], [0.253, 10.151, 11.335], [7.961, 7.439, 9.724], [2.905, 9.26, 7.996], [5.532, 9.818, 10.986], [5.48, 3.518, 9.63], [2.89, 9.068, 9.565], [1.441, 1.63, 7.699], [7.373, 2.01, 6.182], [2.531, 6.176, 7.713], [7.741, 3.559, 6.634], [5.068, 5.57, 7.993], [2.299, 7.861, 5.772], [6.284, 1.317, 8.454], [0.985, 0.274, 12.658], [1.509, 2.947, 10.021], [9.226, 8.316, 10.249], [3.989, 2.9, 11.659], [7.87, 10.19, 14.87], [8.574, 0.166, 7.725], [7.004, 9.802, 13.556], [7.752, 3.458, 8.29], [5.172, 8.263, 10.866], [6.783, 2.634, 9.328], [6.623, 3.458, 14.763], [7.629, 1.958, 12.411], [7.122, 0.737, 7.198], [2.515, 6.272, 6.095], [0.587, 4.054, 7.718], [5.681, 4.99, 11.823], [6.405, 2.554, 13.391], [3.607, 5.254, 10.219], [2.121, 0.061, 5.794], [1.067, 1.28, 6.13], [9.492, 5.312, 10.786], [4.037, 5.784, 5.618], [10.129, 0.573, 5.795], [1.592, 8.259, 10.187], [3.575, 5.255, 8.547], [0.416, 9.106, 7.22], [8.761, 5.683, 12.236], [7.108, 8.424, 6.799], [9.75, 3.686, 10.938], [5.492, 5.781, 6.432], [1.964, 9.177, 6.67], [6.63, 7.43, 10.757], [7.564, 8.305, 13.148], [1.657, 3.068, 8.435], [7.347, 8.009, 8.358], [0.762, 3.19, 11.423], [8.396, 5.875, 9.684], [6.373, 9.893, 6.639], [4.18, 8.042, 9.613], [1.159, 4.372, 12.482], [0.158, 8.564, 11.018], [0.985, 2.749, 5.421], [1.237, 5.369, 5.547], [7.387, 2.34, 10.824], [6.233, 7.219, 6.166], [6.572, 4.59, 6.106], [0.334, 4.105, 6.118], [5.386, 9.945, 13.72], [4.802, 7.959, 16.107], [2.751, 8.78, 21.678], [0.988, 3.847, 23.493], [4.5, 7.667, 21.965], [6.246, 6.26, 21.479], [0.946, 2.255, 19.87], [6.13, 2.305, 17.847], [8.004, 1.04, 23.43], [6.035, 1.024, 19.385], [4.496, 3.851, 23.492], [0.994, 1.038, 23.436], [4.494, 2.416, 21.967], [9.941, 7.174, 17.794], [1.0, 7.664, 21.972], [9.807, 5.938, 19.314], [7.992, 3.85, 23.489], [8.031, 7.276, 19.807], [0.928, 7.448, 19.87], [1.402, 10.614, 18.452], [4.2, 10.581, 19.079], [9.742, 5.0, 23.066], [7.97, 4.708, 19.535], [6.812, 6.308, 12.733], [2.738, 1.003, 21.482], [9.949, 0.946, 19.322], [2.511, 6.561, 14.01], [8.029, 3.336, 17.947], [2.742, 4.999, 23.067], [2.726, 1.42, 19.279], [6.244, 3.531, 21.672], [0.808, 8.69, 17.895], [4.492, 6.291, 23.433], [0.99, 2.413, 21.964], [4.506, 9.099, 23.493], [6.366, 5.988, 19.38], [6.364, 7.286, 17.902], [6.245, 5.001, 23.061], [8.0, 9.1, 23.491], [6.25, 8.783, 21.67], [6.275, 6.487, 15.987], [2.784, 2.748, 17.637], [9.743, 6.26, 21.486], [2.711, 6.326, 19.382], [9.539, 1.882, 17.597], [9.753, 10.252, 23.062], [9.754, 8.781, 21.678], [10.491, 6.216, 14.795], [6.629, 9.983, 18.391], [8.021, 1.96, 19.698], [1.005, 9.096, 23.499], [7.751, 2.838, 15.786], [4.693, 3.6, 17.47], [0.989, 3.841, 17.18], [7.995, 2.416, 21.96], [6.253, 10.249, 23.062], [1.227, 4.991, 19.03], [4.583, 7.364, 19.9], [6.247, 1.007, 21.479], [7.991, 6.292, 23.439], [8.0, 7.666, 21.966], [4.497, 1.04, 23.435], [2.741, 3.528, 21.681], [9.748, 1.006, 21.475], [2.736, 6.255, 21.483], [1.962, 5.361, 16.363], [9.648, 4.532, 17.676], [2.663, 7.831, 18.091], [9.871, 9.559, 16.45], [0.994, 6.288, 23.444], [2.751, 10.249, 23.067], [4.324, 5.13, 18.712], [9.742, 3.534, 21.673], [2.518, 10.267, 13.022], [3.913, 8.308, 14.199], [0.272, 3.127, 15.464], [4.294, 7.672, 12.082], [2.058, 6.343, 11.828], [9.643, 8.4, 14.614], [0.079, 10.462, 13.964], [7.33, 4.913, 14.358], [9.783, 4.343, 13.897], [5.519, 6.694, 14.144], [1.414, 8.058, 15.83], [9.413, 1.24, 15.416], [0.373, 7.843, 12.457], [9.676, 9.566, 19.064], [4.241, 0.734, 11.946], [4.69, 8.708, 18.127], [6.517, 4.843, 17.415], [7.943, 7.443, 15.777], [4.475, 2.456, 19.845], [5.179, 3.704, 15.499], [8.173, 8.585, 17.808]]}, "notes_on_the_results": {"known_limit": "Where our DFT code holds a lanthanide's 4f shell in the core, it uses pslibrary's PAW files with an added f projector. That projector was set by agreement with VASP, so a repeat in VASP isn't wholly independent. "}, "run_times": ["melt and quench of 2 cells with the learned potential PET-MAD, 64 runs (165 atoms): 2,135 to 6,013 s each on 4 vCPUs (AMD EPYC, Intel Xeon).", "r²SCAN relaxation in our DFT code, 128 runs (165 atoms): 300 to 4,334 s each on 16 vCPUs (AMD EPYC, Intel Xeon).", "HSE06 single point in our DFT code, 4 runs (165 atoms): 596 to 1,143 s each on 16 vCPUs (AMD EPYC, Intel Xeon)."]}